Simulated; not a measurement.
{"fragment": "HCHO", "formula": "CH2O", "face": "NiSi₂(111)", "about": "Part of a network of reactions for the thermal atomic layer deposition of NiSi2 on itself. The slab was cut from the crystal at rev-vdW-DF2's lattice (a = 5.437 Å), and is 10.9 Å thick, with its lowest 50% of atoms held and Si outermost. In rev-vdW-DF2 it had the lowest surface energy of 18 endings of 9 low-index faces that aren't polar, each in its smallest cell, at chemical potentials midway between those of the film's equilibria with its two neighbouring solids. In rev-vdW-DF2's tests of this slab with Cl, CO and an adatom, a finer k-mesh than the energies' moved an energy of adsorption by up to 0.02 eV (2.5%), a wider cell (where the site was the same) by 0.009 eV (1.1%), and more held layers by 0.01 eV (1.2%), where the percentages are of those energies' mean size.", "method": "Plane-wave PAW DFT. rev-vdW-DF2 made the structures and vibrations, from starts that learned potentials proposed, and r²SCAN+rVV10, optB88-vdW and RPBE are single points on those structures. optB88-vdW is close kin to rev-vdW-DF2, so their agreement shows little, and RPBE has no dispersion, so it binds large fragments too weakly. A star marks what is adsorbed. Each fragment is alone in its cell on a clean face, where a film that grows is crowded and rough. Energies are electronic, with no zero-point energy unless they say so. The slab is Ni36Si72, with its lowest 54 atoms held, in a cell of 1.15 nm² by 27.5 Å, with a dipole correction. Its k-mesh is 2×2 shifted for structures and 3×3 shifted for energies, which are extrapolated from a Gaussian smearing of 0.2 eV. Each energy had a search for lower electronic states. rev-vdW-DF2's also tested for a magnet, and the other methods have spin only where it found one. Free molecules and solids were relaxed in rev-vdW-DF2 too, in cells and meshes of their own, and each method has one cutoff for them and the slab. Atoms count as bonded within 1.22 times the sum of their covalent radii plus 0.1 Å, and hollows of different stacking aren't told apart. Wavenumbers are with the slab held still, so by the reduced mass the stretch of a bond to one of its atoms is too low, by up to about half where that atom is much the lighter.", "search": "The learned potential PET-MAD relaxed 40 starts, which were made by docking it at random sites. It then tried 16 changes to the lowest. Another learned potential relaxed 96 more starts. DFT relaxed 3 of the proposed structures.", "known_errors": ["Against 9 binding energies of H, O and small molecules on Ru, Rh and Ir, derived from measurements, the mean absolute error was 0.33 eV (29% of the mean size) in rev-vdW-DF2, 0.49 (43%) in r²SCAN+rVV10, 0.33 (29%) in optB88-vdW and 0.29 (25%) in RPBE. In rev-vdW-DF2, all of them were too strong. RPBE's error is mostly that of NH₃ and two alkanes, which it binds too weakly or not at all. In rev-vdW-DF2, 7 differences between them of over 0.2 eV (0.61 on average) were 25% off, and 100% had the right sign. So rev-vdW-DF2 missed our pass mark (0.2 eV and 25%, with differences under 50% off and 85% right in sign). Trends between faces are barely tested. No measured case had a halogen, a precursor or a large ligand, or was on Mo or a compound.", "A random 75 early fragments were searched again, about three times as hard and from another seed. In rev-vdW-DF2 that found a state over 0.1 eV lower (3% of a mean formation energy) in 6 of them, by at most 0.8 eV. The larger ones among them had had about 50 to 65 starts on PET-MAD, where later ones have 112."], "adsorption_energy_eV": {"reaction": "HCHO(g) → HCHO*", "rev-vdW-DF2": -1.47, "r²SCAN+rVV10": -1.62, "optB88-vdW": -1.53, "RPBE": -0.89, "range": "0.73 eV, 53% of their mean size (0.15 eV without RPBE)", "signs": "agree"}, "formation_energy_eV": {"reaction": "CH4(g) + H2O(g) → HCHO* + 2 H2(g)", "rev-vdW-DF2": 0.87, "r²SCAN+rVV10": 0.99, "optB88-vdW": 0.74, "RPBE": 1.48, "range": "0.74 eV, 73% of their mean size (0.25 eV without RPBE)", "signs": "agree"}, "desorption": {"about": "Whole, by detailed balance with an ideal gas, assuming that every collision sticks with no barrier, on 15 sites a nm². It may react sooner. The adsorbate's atoms vibrate harmonically on a rigid slab, with imaginary modes and those under 50 cm⁻¹ raised to that, which understates the entropy of what is loosely bound.", "°C": [200, 300, 400], "rev-vdW-DF2_zero_point_change_on_adsorbing_eV": 0.09, "free_energy_of_adsorption_at_10_Pa_eV": {"rev-vdW-DF2": [-0.16, 0.1, 0.35], "r²SCAN+rVV10": [-0.31, -0.05, 0.2], "optB88-vdW": [-0.22, 0.04, 0.29], "RPBE": [0.41, 0.67, 0.93]}, "log10_rate_constant_per_s": {"rev-vdW-DF2": [2.5, 5.0, 6.7], "r²SCAN+rVV10": [0.9, 3.7, 5.6], "optB88-vdW": [1.8, 4.5, 6.3], "RPBE": [8.6, 10.0, 11.0], "range": [7.7, 6.3, 5.4], "range_without_RPBE": [1.6, 1.3, 1.1]}}, "in_rev-vdW-DF2": {"bonded": "C to 1 Si; O to 1 Si", "bonds_to_the_slab_Å": {"C1–Si(s)": [1.99], "O4–Si(s)": [1.69]}, "own_bonds_Å": {"C1–H2": 1.1, "C1–H3": 1.1, "C1–O4": 1.45}, "bader_charge_e": -1.34, "bader_charges_e": {"C1": -0.1, "H2": 0.03, "H3": 0.04, "O4": -1.3}, "work_function_eV": {"clean": 4.74, "with_it": 4.71}, "largest_move_of_a_slab_atom_Å": 0.29, "wavenumbers_cm-1": "114 132 270 471 524 696 883 1170 1204 1392 2911 2976", "poses_and_their_eV_above_it_on_the_structures_mesh": [["C to 1 Si; O to 1 Si", 0.0], ["C to 1 Ni and 1 Si; O to 1 Si", 0.61]], "structure_Å": "C1 0.00 0.00 1.77; H2 0.92 -0.28 2.31; H3 -0.59 0.69 2.40; O4 -0.81 -1.18 1.58; Si(s) 0.55 0.93 0.10; Si(s) -1.15 -1.99 0.14"}, "run_times": ["a search for a fragment's poses with the learned potential PET-MAD (112 atoms): 433 s on 16 vCPUs (AMD EPYC).", "relaxations with a learned potential, and not DFT (112 atoms): 5 s on one shared H100.", "rev-vdW-DF2 relaxation of a slab, 4 runs (108 to 112 atoms): 33 to 167 s each on 16 vCPUs (AMD EPYC, Intel Xeon).", "rev-vdW-DF2 single point on a slab, with a search for lower electronic states, 3 runs (108 to 112 atoms): 26 to 484 s each on 16 vCPUs (AMD EPYC).", "r²SCAN+rVV10 single point on a slab, with a search for lower electronic states, 2 runs (108 to 112 atoms): 128 to 247 s each on 16 vCPUs (AMD EPYC).", "optB88-vdW single point on a slab, with a search for lower electronic states, 2 runs (108 to 112 atoms): 47 to 116 s each on 16 vCPUs (AMD EPYC).", "RPBE single point on a slab, with a search for lower electronic states, 2 runs (108 to 112 atoms): 45 to 91 s each on 16 vCPUs (AMD EPYC).", "rev-vdW-DF2 force constants of an adsorbate by finite differences in the DFT code (112 atoms): 558 s on 16 vCPUs (AMD EPYC)."]}